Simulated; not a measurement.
{"formula": "SbAs3Se6", "space_group": "P2_1/m", "property": "point defect", "of": {"defect": "interstitial H"}, "method": {"name": "r²SCAN+rVV10 supercell at one k-point, searched from several starting structures in PBEsol, corrected for its size, and set against HSE06's band edges", "program": "VASP 6.6.1, with our DFT code for the band edges and the permittivity, and pydefect 0.10.1 for the correction", "known_error": "Hydrogen's levels were 0.07 eV from measured ones on average in eight semiconductors; formation energies were 0.5 eV off for Schottky and Frenkel pairs, nearly all in halides, and a like calculation of neutral oxygen vacancies was 0.8 eV off."}, "notes": ["Charges from +1 to −1 were calculated, in a supercell of 60 atoms whose images lie 11.4 Å apart. There, at one mean-value k-point, away from Γ, VASP relaxed eleven defect structures with PBEsol, and then, with r²SCAN+rVV10, the best at each charge that the defect held. A relaxation stops, often at its first step in the second functional, once it is predicted to gain under 4 meV more in the first or 8 meV in the second, and that gain is counted. One that runs out of steps may have up to 50 meV left. The size correction (after Kumagai and Oba) uses a static permittivity of 16 to 118 by axis.", "H₂ is taken as no richer than at 1000 K and 1 bar, and all else is at 0 K.", "Only its likeliest places were calculated, so a lower one may have been missed. Only the nearest neighbours are listed, so longer bonds may be left out.", "The remaining notes are on the crystal's structure and ground state.", "Without spin–orbit coupling, a narrow gap in r²SCAN+rVV10 of a compound of Sb, Te, Hg or Tl can be too wide as well as too narrow."], "structure": {"cell": {"a": 11.642, "b": 3.809, "c": 12.126, "beta": 107.32}, "sites": [["Sb", "2e", 0.1679, 0.25, 0.4781], ["As", "2e", 0.3645, 0.25, 0.947], ["As", "2e", 0.5882, 0.25, 0.6299], ["As", "2e", 0.9143, 0.25, 0.1488], ["Se", "2e", 0.14, 0.25, 0.9928], ["Se", "2e", 0.2532, 0.25, 0.2959], ["Se", "2e", 0.5602, 0.25, 0.8944], ["Se", "2e", 0.6041, 0.25, 0.437], ["Se", "2e", 0.7385, 0.25, 0.2149], ["Se", "2e", 0.984, 0.25, 0.6312]], "relaxed_in": "r²SCAN+rVV10", "starting_structure": "a calculated one from the Alexandria database"}, "values": {"host_band_gap_eV": 0.94, "stable_charges": [1, -1], "transition_levels": [{"charges": "+1/-1", "above_valence_band_eV": 0.71, "below_conduction_band_eV": 0.24}], "formation_energy_with_fermi_level_at_valence_band_top_eV": {"+1": 0.65, "-1": 2.06}, "formation_energy_with_fermi_level_in_mid_gap_eV": 1.12, "growth_for_these_energies": {"favours_the_defect": "most", "chemical_potentials_from_elements_at_0_K_eV": {"H": -0.71}, "in_equilibrium_with": ["H₂ gas at 1000 K and 1 bar"]}}, "ground_state": {"method": "r²SCAN+rVV10", "program": "our DFT code", "energy_above_hull_meV_per_atom": 27, "magnetic_order": "none"}, "notes_on_the_results": {"notes": ["Aligned by the mean electrostatic potential, HSE06's valence-band top lies 0.15 eV below r²SCAN+rVV10's, and its conduction-band bottom 0.18 eV above r²SCAN+rVV10's, whose gap is 0.62 eV with the supercell's settings. These values leave out spin–orbit coupling, which narrows the ground state's gap by 0.02 eV. Unless it is said below, a deep level stays put while those edges move, so its depth changes by that edge's shift.", "The level (+1/−1) takes more than one electron at once (negative U), and there the charge 0 lies 0.24 eV higher by a hydrogen-like estimate.", "At a charge of +1, it has 1 Se at 1.51 Å. At a charge of −1, it has 1 Sb at 1.72 Å."]}, "run_times": {"this_property": ["Our DFT code, r²SCAN single point (20 atoms, 18 k-points): 13 s on 4 vCPUs (AMD EPYC).", "Our DFT code, r²SCAN single point (20 atoms, 72 k-points): 13 s on 16 vCPUs (AMD EPYC).", "Our DFT code, r²SCAN single point with band energies, 3 runs (20 atoms, 48 k-points): from 11 s (bands at 24 k-points) to 31 s (bands at 92 k-points) on 16 vCPUs (AMD EPYC), summing to 55 s.", "Our DFT code, r²SCAN single point with band energies (20 atoms, 42 k-points, bands at 4 k-points): 30 s on 4 vCPUs (AMD EPYC).", "Our DFT code, HSE06 single point with band energies (20 atoms, 36 k-points, bands at 5 k-points): 81 min on 32 vCPUs (AMD EPYC).", "Our DFT code, r²SCAN DFPT Γ-point phonons, permittivity and Born charges with their ground state (20 atoms, 72 k-points, further k-points of its own for the field's response): 9.3 min on 16 vCPUs (AMD EPYC).", "Our DFT code, r²SCAN DFPT Γ-point phonons with their ground state (20 atoms, 320 k-points): 11 min on 16 vCPUs (AMD EPYC).", "pydefect, finite-size charge corrections, 11 runs: 2 to 3 s each on 4 vCPUs (Intel Xeon), summing to 24 s.", "Its runs, timed or not, include those on the perfect crystal, and any on an element, but not those behind its hull of competing phases."]}}